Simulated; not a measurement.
{"formula": "MgZn3Se4", "space_group": "P-43m", "property": "point defect", "of": {"defect": "Cr on Mg's site"}, "method": {"name": "r²SCAN supercell at one k-point, searched from several starting structures in PBEsol, corrected for its size, and set against HSE06's band edges, with the energies of the states that are stable or nearly so from a larger supercell of 96 atoms", "program": "VASP 6.6.1, with our DFT code for the band edges and the permittivity, and pydefect 0.10.1 for the correction", "known_error": "Twenty-nine levels of Ti to Cu, nearly all in tetrahedral semiconductors, were 0.2 eV from measured ones on average, but both in gaps of over 3.5 eV were 0.8 too high; formation energies were 0.5 eV off for Schottky and Frenkel pairs, nearly all in halides, and a like calculation of neutral oxygen vacancies was 0.8 eV off; those tests had no larger supercell."}, "notes": ["The remaining notes are on the crystal's structure and ground state.", "The gap in r²SCAN is typically 20 to 30% too narrow, by our tests."], "caution": "Some of these results are doubtful; see the notes after them.", "structure": {"cell": {"a": 5.738}, "sites": [["Mg", "1a", 0, 0, 0], ["Zn", "3c", 0, 0.5, 0.5], ["Se", "4e", 0.2562, 0.2562, 0.2562]], "relaxed_in": "r²SCAN", "starting_structure": "an ordered model of a disordered alloy, made by putting other elements into a structure from the Materials Project or the Crystallography Open Database and relaxing it with the learned potential PET-OMat"}, "values": {"host_band_gap_eV": 2.63, "stable_charges": [2, 1, 0, -1], "transition_levels": [{"charges": "+2/+1", "above_valence_band_eV": 0.27, "below_conduction_band_eV": 2.36}, {"charges": "+1/0", "above_valence_band_eV": 0.95, "below_conduction_band_eV": 1.68}, {"charges": "0/-1", "above_valence_band_eV": 2.22, "below_conduction_band_eV": 0.41}], "formation_energy_with_fermi_level_at_valence_band_top_eV": {"+2": -0.43, "+1": -0.16, "0": 0.79, "-1": 3.01}, "formation_energy_with_fermi_level_in_mid_gap_eV": 0.79, "growth_for_these_energies": {"favours_the_defect": "most", "chemical_potentials_from_elements_at_0_K_eV": {"Cr": 0.0, "Mg": -1.49}, "in_equilibrium_with": ["the phases into which the crystal would decompose, in its place", "elemental Cr", "solid ZnSe from the Materials Project", "solid ZnCr₂Se₄ from the Materials Project"]}, "unpaired_electrons": {"+2": 2, "+1": 3, "0": 4, "-1": 5}, "capture_of_a_carrier": {"charge_before": 1, "captures": "electron", "zero_phonon_line_eV": 1.68, "relaxation_energy_eV": 0.31, "mean_phonon_energy_meV": 23, "huang_rhys_factor": 13.7, "classical_barrier_to_nonradiative_capture_eV": 1.53, "emission_peak_if_radiative_eV": 1.37, "emission_width_at_300_K_eV": 0.31}}, "ground_state": {"method": "r²SCAN", "program": "our DFT code", "energy_above_hull_meV_per_atom": 14, "magnetic_order": "none"}, "notes_on_the_results": {"notes": ["Charges from +4 to −2 were calculated, in a supercell of 48 atoms whose images lie 9.9 Å apart. There, at one mean-value k-point, away from Γ, VASP relaxed 34 defect structures with PBEsol, and then, with r²SCAN, the best at each charge that the defect held. A relaxation stops, often at its first step in the second functional, once it is predicted to gain under 4 meV more in the first or 8 meV in the second, and that gain is counted. One that runs out of steps may have up to 50 meV left. The size correction (after Kumagai and Oba) uses a static permittivity of 8.8.", "Aligned by the mean electrostatic potential, HSE06's valence-band top lies 0.34 eV below r²SCAN's, and its conduction-band bottom 0.17 eV above r²SCAN's, whose gap is 2.12 eV with the supercell's settings. Unless it is said below, a deep level stays put while those edges move, so its depth changes by that edge's shift.", "With r²SCAN, VASP also relaxed the states that are stable or nearly so in a larger supercell, of 96 atoms whose images lie 14.1 Å apart, and corrected them likewise. That changed their energies by −0.13 eV at +2, 0.00 eV at +1, −0.01 eV at 0 and −0.05 eV at −1. The results include those changes, while the structures, the relaxation that follows a capture and any other state's energy are the first cell's. Counting from the valence-band top, the first cell alone gave (+2/+1) at 0.14 eV; (+1/0) at 0.97 eV; (0/−1) at 2.26 eV. A still larger cell might move (+2/+1) by up to as much again, either way.", "At a charge of +2, with two unpaired electrons and 82% of the atoms' spin on one Cr, it has 4 Se at 2.39 Å, where Mg had 4 Se at 2.55 Å. At a charge of +1, with three unpaired electrons and 90% of the atoms' spin on one Cr, it has 4 Se at 2.46 Å, where Mg had 4 Se at 2.55 Å. At a charge of 0, with four unpaired electrons and 95% of the atoms' spin on one Cr, it has 4 Se at 2.53 Å, where Mg had 4 Se at 2.55 Å. At a charge of −1, with five unpaired electrons and 94% of the atoms' spin on one Cr, it has 4 Se at 2.55 Å, where Mg had 4 Se at 2.55 Å.", "These energies put the crystal 14 meV per atom above its competing phases of other formulas, which is within the functional's error, so it is taken as level with them, which narrows the chemical potentials' range or fixes them.", "At a charge of +1 the defect can capture an electron from the conduction-band bottom, which frees 1.68 eV. The atoms then move, by 2.9 amu^½ Å in mass-weighted distance, and give 0.31 eV to phonons, so the emission peaks at 1.37 eV. Of that relaxation, 0.10 eV is the correction for the cell's size, mostly for the ions' polarisation beyond it. The motion and its forces are only those within the cell. By the forces that set off that motion, the phonons' mean energy is 23 meV, and so the Huang–Rhys factor is 14. That makes the band 0.20 eV wide at half its height in the cold, and 0.31 eV at 300 K. The two states' parabolas cross 1.5 eV up, which is the classical barrier to capture without light. Any error in HSE06's gap passes into these energies. Stiff modes rule the phonons' mean energy, so the Huang–Rhys factor is a lower bound. This isn't the light of a transition within Cr's own d or f shells, which wasn't calculated. In our tests in GaN, this method's emission peaks were 0.15 to 0.9 eV too low.", "Where Cr has a partly filled d or f shell, its levels are less sure, since r²SCAN misplaces such a shell. That near the valence-band top, and at so high a charge, (+2/+1) may not lie in the gap at all, given the error of the correction for the cell's size.", "With the Fermi level at the valence-band top, the formation energy is 1.98 eV at a charge of +4. By these runs that charge is never stable, and in a larger cell the defect may not keep it.", "With the Fermi level less than 0.21 eV above the valence-band top its energy is below zero, so it would form until it had pushed the Fermi level back.", "The level (+2/+1) lies inside r²SCAN's own valence band, and would leave the gap if it moved with that edge to HSE06's. Only the nearest neighbours are listed, so longer bonds may be left out. HSE06 often makes so wide a gap too narrow, by a few tenths of an eV or, in the widest, by over 2 eV, so levels may lie further from one edge or both than is given, and one just inside the true gap may be missed. The edges' error also passes into the formation energies of charged states, and of those with a shallow or localised carrier.", "Another form of this crystal is 2 meV per atom lower, so this one may be unstable to a distortion that this supercell can't hold."]}, "run_times": {"this_property": ["Our DFT code, r²SCAN single point (8 atoms, 54 k-points): 3 s on 4 vCPUs (AMD EPYC 9R45).", "Our DFT code, HSE06 single point (8 atoms, 54 k-points): 18 s on 16 vCPUs (AMD EPYC).", "Our DFT code, r²SCAN single point with band energies (8 atoms, 5×5×5 k-mesh, bands at 4 k-points): 8 s on 4 vCPUs (AMD EPYC).", "Our DFT code, r²SCAN DFPT Γ-point phonons, permittivity and Born charges with their ground state (8 atoms, 5×5×5 k-mesh, further k-points of its own for the field's response): 76 s on 4 vCPUs (Intel Xeon 6975P-C).", "pydefect, finite-size charge corrections, 38 runs: 2 to 4 s each on 4 vCPUs, summing to 89 s.", "Its runs, timed or not, include those on the perfect crystal, and any on an element, but not those behind its hull of competing phases."]}}